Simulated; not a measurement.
{"formula": "C8H14Cl2Cu2N4S2", "space_group": "P2_1/c", "property": "spin–orbit splittings at the band edges", "method": {"name": "r²SCAN with spin–orbit coupling", "program": "dft", "known_error": "In our tests on 11 semiconductors with no atom heavier than tellurium, r²SCAN's split-off energies were typically 5% under the measured ones (in Carrier and Wei, arXiv:cond-mat/0403409), while its gaps are usually too narrow, and its spin splittings have had only one test against measurement (Sakano et al., arXiv:1205.3005)."}, "notes": ["The bands, and so the gap, were made self-consistent with spin–orbit coupling, with no atom moved.", "The crystal has an inversion, which with time reversal keeps every level twofold, so no band's spins are split.", "Coordinates of k are in the reciprocal axes of the conventional cell.", "The remaining notes are on the crystal's structure and ground state.", "r²SCAN binds monovalent Cu in halides too weakly against divalent Cu and the metal, by 0.3 to 0.5 eV for each Cu atom in our tests against measurement. So it makes the real CuCl, CuBr and CuI unstable, and halides with less Cu too stable.", "r²SCAN+rVV10 puts Cu's and Ag's filled d levels too high, so such a compound's gap is typically 0.6 to 1.1 eV too narrow, and can close."], "structure": {"cell": {"a": 7.798, "b": 10.694, "c": 11.12, "beta": 129.25}, "sites": [["Cu", "4e", 0.1748, 0.0508, 0.1132], ["C", "4e", 0.2059, 0.506, 0.3394], ["C", "4e", 0.2402, 0.5774, 0.2413], ["C", "4e", 0.3569, 0.5863, 0.899], ["C", "4e", 0.4851, 0.6055, 0.057], ["N", "4e", 0.1844, 0.1156, 0.822], ["N", "4e", 0.3692, 0.0196, 0.3398], ["H", "4e", 0.0934, 0.634, 0.1566], ["H", "4e", 0.1761, 0.1688, 0.8947], ["H", "4e", 0.197, 0.1588, 0.7456], ["H", "4e", 0.2694, 0.5142, 0.1789], ["H", "4e", 0.2429, 0.6576, 0.818], ["H", "4e", 0.3813, 0.6407, 0.3128], ["H", "4e", 0.4722, 0.6914, 0.1025], ["S", "4e", 0.1914, 0.5846, 0.4666], ["Cl", "4e", 0.251, 0.24, 0.5947]], "relaxed_in": "r²SCAN+rVV10", "starting_structure": "a measured one from the Crystallography Open Database"}, "values": {"r²SCAN_gap_without_the_coupling_eV": 1.53, "r²SCAN_gap_with_the_coupling_eV": 1.51, "valence_top_at": "near k = (0.08, 0, 0.42)", "conduction_bottom_at": "near k = (0.5, 0.17, 0)", "valence_spin_splitting_meV": 0, "valence_spin_splitting_coefficient_α_eV_Å": 0, "conduction_spin_splitting_meV": 0, "conduction_spin_splitting_coefficient_α_eV_Å": 0}, "ground_state": {"method": "r²SCAN+rVV10", "program": "dft", "energy_above_hull_meV_per_atom": 187, "magnetic_order": "none"}, "notes_on_the_results": {"notes": ["Without the coupling, neither edge is a threefold level that lies clear of the other bands, so no split-off energy is given."]}, "run_times": {"this_property": ["r²SCAN single point, 2 runs (64 atoms): 10 s (16 k-points) and 16 s (60 k-points) on 16 vCPUs (AMD EPYC).", "r²SCAN single point with band energies, 3 runs (64 atoms, 16 k-points): from 18 s (bands at 27 k-points) to 29 s (bands at 64 k-points) on 16 vCPUs (AMD EPYC), summing to 74 s.", "r²SCAN+SOC single point with band energies (64 atoms, 16 k-points, with a search for the band edges over many further k-points): 34 s on 16 vCPUs (AMD EPYC).", "Together these used 36 vCPU-minutes."]}}